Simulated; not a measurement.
{"formula": "Bi2CuO4", "space_group": "P4/ncc", "property": "magnetic ordering temperature, exchange couplings and magnons", "method": {"name": "r²SCAN fit to collinear orders' energies, with a classical Monte Carlo", "program": "The DFT code and UppASD 6.0.2", "known_error": "On insulators in our tests, it came within a quarter of the measured ordering temperature for 8 of 17, and was mostly too high."}, "notes": ["The couplings are from the energies of collinear orders, with the relaxed crystal held. 12 runs were made, in cells of up to 56 atoms. The k-meshes have 12 to 24 points.", "The Curie–Weiss temperature is much rougher than an ordering temperature, and can have the wrong sign where couplings compete.", "With the same couplings, quantum spins S would have mean-field and Curie–Weiss temperatures (S + 1)/S times as large as these classical ones.", "The values leave out spin–orbit coupling.", "The remaining notes are on the crystal's structure and ground state.", "r²SCAN can choose the wrong magnetic order, or give one to a crystal that really has none."], "caution": "Some of these results are doubtful; see the notes after them.", "values": {"neel_temperature_K": null}, "structure": {"origin_choice": 2, "cell": {"a": 8.497, "c": 5.849}, "sites": [["Bi", "8f", 0.0815, 0.9185, 0.25], ["Cu", "4c", 0.25, 0.25, 0.0772], ["O", "16g", 0.0488, 0.1439, 0.0895]], "relaxed_in": "r²SCAN", "starting_structure": "a measured one from the Crystallography Open Database"}, "measured": ["The measured magnetic order is antiferromagnetic, with spins stacked ferromagnetically along [001], by neutron diffraction, at low temperature (Yamada et al., Journal of the Physical Society of Japan, 1991).", "The measured Néel temperature is 42 K, by neutron diffraction (Yamada et al., Journal of the Physical Society of Japan, 1991).", "A real order can be non-collinear, or repeat over a longer distance than any of the few arrangements that are calculated."], "ground_state": {"method": "r²SCAN", "program": "dft", "energy_above_hull_meV_per_atom": 0, "magnetic_order": "antiferromagnetic"}, "notes_on_the_results": {"notes": ["This fit gave KCuF₃ five times its measured temperature, so with spins on Cu none of the figures below is given as a value.", "They are fitted to E = −Σ J e·e over pairs of unit vectors, so a positive J favours parallel spins. There are 5 couplings, out to 7.1 Å, which take in those of longer bonds. The fit misses the energies by 0.19 meV per spin, where those energies span 11 meV per spin. So large a misfit could hide weak couplings that matter, so the results are rough. The spins are Cu 1.0 μB, by the orders' net moments.", "The chief couplings in meV, each with the first atom's number of such neighbours and how their spins lie: Cu–Cu −0.83 (2 at 2.92 Å, parallel), −0.31 (2 at 5.85 Å, parallel), −0.51 (4 at 6.08 Å, opposed), −1.94 (4 at 6.34 Å, opposed), −0.40 (4 at 7.12 Å, opposed).", "All of one atom's couplings add up to: Cu +9.10 meV. In such a sum each counts as positive where it favours this order. In the model, parallel spins lie 11 meV per spin above this order, with the structure held.", "In the model this order is stable against every small turn, so no spiral, canting or other order lies lower.", "In a classical Monte Carlo (UppASD) it orders at 25 K, against 35 K in mean field. The Curie–Weiss temperature is −53 K.", "Magnons, by UppASD's linear spin-wave theory without anisotropy: their band is 23 meV wide, and long waves travel at 15 km/s in the fastest direction and 4.1 in the slowest.", "The remaining notes are on the crystal's structure and ground state.", "Without a U, the gap in r²SCAN of a compound with moments on an open d shell can be several times too narrow."]}, "run_times": {"this_property": ["r²SCAN single point, 4 runs (28 atoms, 24 k-points, spin-polarised): 43 to 71 s each on 4 vCPUs (AMD EPYC), summing to 3.5 min.", "r²SCAN single point, 8 runs (56 atoms, spin-polarised): from 27 s (18 k-points) to 1.8 min (16 k-points) on 16 vCPUs, summing to 8.4 min.", "UppASD, classical Heisenberg Monte Carlo temperature scan with the model's ground state and spin waves (4 spins and 32 couplings per cell, supercells of some thousands of spins): 25 s on 16 vCPUs (AMD EPYC).", "Together these used 2.6 vCPU-hours."]}}